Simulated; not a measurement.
{"formula": "Li2WCl6", "space_group": "R-3", "property": "a calculation that gave no result", "of": {"calculation": "magnetocrystalline anisotropy", "settings": {"functional": "r2SCAN", "self-consistent": false}}, "method": {"name": "magnetocrystalline anisotropy, for the crystal as relaxed in r²SCAN+U+rVV10 (U = 3 eV on W)", "program": "dft"}, "notes": ["The remaining notes are on the crystal's structure and ground state.", "The magnetic orders were compared without spin–orbit coupling, which is strong on W, and can change which is lowest.", "r²SCAN+U+rVV10 can choose the wrong magnetic order, or give one to a crystal that really has none."], "caution": "The crystal's structure or ground state is in some doubt; see the notes after the results.", "structure": {"cell": {"a": 6.23, "c": 17.281}, "sites": [["Li", "6c", 0, 0, 0.3325], ["W", "3a", 0, 0, 0], ["Cl", "18f", 0.0021, 0.318, 0.0792]], "relaxed_in": "r²SCAN+U+rVV10 (U = 3 eV on W)", "starting_structure": "a calculated one, made by putting other elements into a structure from the Materials Project or the Crystallography Open Database and relaxing it with the learned potential PET-OMat"}, "ground_state": {"method": "r²SCAN+U+rVV10", "program": "dft", "energy_above_hull_meV_per_atom": 0, "magnetic_order": "antiferromagnetic"}, "notes_on_the_results": {"notes": ["The anisotropy is not settled, since second variation couldn't be solved, and self-consistent runs alone aren't made for an order of so low a symmetry. The finest k-mesh has 60 points, with a smearing of 0.05 eV.", "The remaining notes are on the crystal's structure and ground state.", "The gap in r²SCAN+U+rVV10 may be too narrow, but a U on Mo or W can also open a gap in a crystal that is really a metal."]}, "run_times": {"this_calculation": ["r²SCAN single point with force-theorem magnetic anisotropy, stopped by an error (18 atoms, 24 k-points, spin-polarised): 38 s on 16 vCPUs (Intel Xeon).", "r²SCAN single point, 2 runs (18 atoms, spin-polarised): 9 s (24 k-points) and 25 s (60 k-points) on 16 vCPUs (Intel Xeon).", "pymatgen, Ewald sums of magnetic dipoles: 1 s on 4 vCPUs (AMD EPYC).", "Together these used 19 vCPU-minutes."]}}